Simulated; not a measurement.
{"formula": "Ac2CoSnO6", "space_group": "C2/m", "property": "relaxed structure and formation energy", "method": {"name": "r²SCAN+U (U = 2.3 eV on Co)", "program": "dft", "known_error": "On oxides and halides with a U in our tests, it missed measured formation enthalpies by 0.03 eV per atom and volumes by 1% on average."}, "notes": ["A learned potential took the relaxation's first steps, and DFT finished it. No distortion of lower symmetry was looked for, except any that an order of spins or orbitals brings, so the crystal may be unstable against one.", "The values with spin–orbit coupling rest on a further run, with no atom moved and the spins started along c. All the others leave it out.", "The hull is built from a list of measured and predicted phases of these elements, in the same method. Most of those were relaxed by a learned potential and then loosely by DFT, which in a few left the potential's cell as it was.", "The energies of the metals with a U, and of O₂, F₂ and Cl₂, each have a shift that is fitted to measured formation enthalpies.", "A label such as O1 counts that element's sites, in the structure's order.", "Our list of phases has no other structure of this formula, so none was compared.", "Actinium has no stable isotope, so this crystal is radioactive.", "Its gap is called direct or indirect in the zone of the magnetic cell, which is twice as large as the crystal's primitive cell and folds its bands.", "In our tests on oxides, the gap in r²SCAN with a U missed measured ones by 0.5 eV on average, and was about as often too wide as too narrow.", "r²SCAN+U can choose the wrong magnetic order, or give one to a crystal that really has none."], "caution": "Some of these results are doubtful; see the notes after them.", "structure": {"cell": {"a": 10.034, "b": 5.726, "c": 5.837, "beta": 125.6}, "sites": [["Co", "2a", 0, 0, 0], ["Ac", "4i", 0.2512, 0, 0.7581], ["Sn", "2d", 0, 0.5, 0.5], ["O", "4i", 0.2543, 0, 0.3348], ["O", "8j", 0.0449, 0.2514, 0.7913]], "relaxed_in": "r²SCAN+U (U = 2.3 eV on Co)", "before_relaxation": {"source": "a calculated one from the Alexandria database", "space_group": "C2/m", "cell": {"a": 10.096, "b": 5.772, "c": 5.861, "beta": 125.03}, "sites": [["Co", "2a", 0, 0, 0], ["Ac", "4i", 0.2518, 0, 0.7632], ["Sn", "2d", 0, 0.5, 0.5], ["O", "4i", 0.2544, 0, 0.341], ["O", "8j", 0.0496, 0.2503, 0.7971]]}}, "values": {"formation_energy_eV_per_atom": -2.781, "energy_above_hull_meV_per_atom": 0, "band_gap_eV": 3.11, "gap_is_direct": true, "least_direct_gap_eV": 3.11, "density_g_per_cm3": 8.86, "volume_Å3_per_atom": 13.63, "magnetic_order": "antiferromagnetic", "kind_of_order_is_decided_in_this_method": true, "net_moment_μB_per_formula_unit": 0.0, "formation_energy_with_spin_orbit_eV_per_atom": -2.775, "band_gap_with_spin_orbit_eV": 3.12, "dimensions_of_bonding": 3, "is_polar": false, "nearest_neighbours_Å": {"Sn–O": 2.06, "Co–O": 2.1, "Ac–O": 2.49}, "neighbours": {"Co": "6 O (4 at 2.10 and 2 at 2.13 Å) [CoO₆ octahedron, angles 87 to 93°]", "Ac": "11 O at 2.49 to 3.18 Å [1 more O at 3.35 Å]", "Sn": "6 O at 2.06 Å [SnO₆ octahedron]", "O1": "1 Sn at 2.06 Å, 1 Co at 2.13 Å (Sn–O–Co 154°) and 3 Ac (1 at 2.49 and 2 at 2.91 Å)", "O2": "1 Sn at 2.06 Å, 1 Co at 2.10 Å (Sn–O–Co 160°) and 4 Ac (2 at 2.62 and 2 at 3.18 Å)"}, "shortest_distances_of_other_pairs_Å": {"Co–Ac": 3.51, "Ac–Sn": 3.52}, "lowest_mixture_of_other_formulas": [{"formula": "Ac2Sn2O7", "space_group": "Fd-3m", "share_of_atoms": 0.55, "formation_energy_eV_per_atom": -2.855, "structure_is_by_analogy": true}, {"formula": "Ac2O3", "space_group": "P-3m1", "share_of_atoms": 0.25, "formation_energy_eV_per_atom": -3.688, "structure_is_from": "the Materials Project"}, {"formula": "CoO", "space_group": "P6_3mc", "share_of_atoms": 0.2, "formation_energy_eV_per_atom": -1.233, "structure_is_from": "the Materials Project"}], "energy_above_that_mixture_meV_per_atom": -42}, "notes_on_the_results": {"notes": ["Through its 6 O, Co shares faces with 6 Ac, edges with 2 Ac, and corners with 6 Sn. Through its 11 O, Ac shares faces with 3 Co, 4 Ac and 3 Sn, edges with 1 Co, 2 Ac and 1 Sn, and corners with 10 Ac. Through its 6 O, Sn shares faces with 6 Ac, edges with 2 Ac, and corners with 6 Co.", "The formation energy is relative to Co's fitted energy, fcc Ac, grey Sn and O₂'s fitted energy.", "The CoO in the mixture lies 4 meV per atom below its usual form, which is in space group Fm-3m (COD 1533087).", "Occupations of the d shells' natural orbitals, out of 1 for each spin, with U = 2.3 eV on Co: Co, majority 1.00, 0.99 × 4 and minority 0.99 × 2, 0.12, 0.11, 0.04.", "The electrons with a U may settle in several states, and this is the lowest that a search found in this cell."]}, "run_times": {"relaxation_and_ground_state": ["The learned potential PET-OMat, first guess at the structure, which DFT may not use (10 atoms): 7 s on 4 vCPUs (AMD EPYC).", "r²SCAN+U single point, 11 runs: from 13 s (10 atoms, 4×4×4 k-mesh, light settings) to 70 s (20 atoms, 32 k-points, spin-polarised, light settings) on 4 vCPUs (Intel Xeon), summing to 7.8 min.", "r²SCAN+U single point, 4 runs (spin-polarised): from 30 s (20 atoms, 32 k-points, light settings) to 85 s (20 atoms, 150 k-points) on 16 vCPUs (Intel Xeon), summing to 3.5 min.", "r²SCAN+U search for the lowest filling of the orbitals, 3 runs (spin-polarised, light settings): from 24 s (20 atoms, 8 k-points) to 4.5 min (10 atoms, 3×3×3 k-mesh) on 4 vCPUs (Intel Xeon), summing to 6.1 min.", "r²SCAN+U relaxation, 2 runs (10 atoms, spin-polarised): 57 s (4×4×4 k-mesh, 6 steps) and 2.8 min (5×5×5 k-mesh, 12 steps) on 16 vCPUs (Intel Xeon).", "r²SCAN+U single point with band energies, 2 runs (20 atoms, 150 k-points, spin-polarised): 28 s (bands at 5 k-points) and 35 s (bands at 96 k-points) on 16 vCPUs.", "r²SCAN+U single point with band energies (20 atoms, 24 k-points, bands at 10 k-points, spin-polarised): 73 s on 4 vCPUs (Intel Xeon).", "r²SCAN+U+SOC single point with band energies (20 atoms, 24 k-points, bands at 10 k-points): 2.2 min on 16 vCPUs (Intel Xeon).", "Together these used 3.8 vCPU-hours."]}}